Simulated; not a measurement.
{"formula": "K5OIBr2", "space_group": "Immm", "property": "effective masses", "method": {"name": "r²SCAN+rVV10 without spin–orbit coupling or phonons, as the bare bands' conductivity masses, averaged over each edge's carriers at 300 K", "program": "The DFT code and BoltzTraP2 26.3.1", "known_error": "In our tests against HSE06 with spin–orbit coupling, r²SCAN's mean masses were 8% off for the electrons of 12 semiconductors and 13% off for the holes of nine, which were mostly too light."}, "notes": ["A carrier's mass is the harmonic mean over directions.", "The distance to the next band is the least at one k-point, among the states within 0.1 eV of the edge.", "Values are capped at 50 mₑ. A heavier mass is only rough, and the interpolation's noise can make it far too light.", "The remaining notes are on the crystal's structure and ground state.", "The gap in r²SCAN+rVV10 is typically 20 to 30% too narrow, by our tests."], "structure": {"cell": {"a": 5.093, "b": 7.579, "c": 15.389}, "sites": [["K", "2a", 0, 0, 0], ["K", "8l", 0, 0.269, 0.3776], ["O", "2b", 0, 0.5, 0.5], ["I", "2d", 0.5, 0, 0.5], ["Br", "4i", 0, 0, 0.2117]], "relaxed_in": "r²SCAN+rVV10", "starting_structure": "a calculated one from the Alexandria database"}, "values": {"electron_mass_mₑ": 0.4, "electron_masses_by_direction_mₑ": {"along a": 0.37, "along b": 0.41, "along c": 0.42}, "electron_density_of_states_mass_mₑ": 0.39, "effective_density_of_conduction_states_at_300_K_per_cm3": 6.1e+18, "conduction_bottom_at": "Γ", "distance_to_the_next_conduction_band_eV": 1.37, "hole_mass_mₑ": 2.0, "hole_masses_by_direction_mₑ": {"along a": 0.67, "along c": "over 50", "along b": "over 50"}, "hole_density_of_states_mass_mₑ": 6.6, "effective_density_of_valence_states_at_300_K_per_cm3": 4.3e+20, "valence_top_at": "Γ", "distance_to_the_next_valence_band_eV": 0.36}, "ground_state": {"method": "r²SCAN+rVV10", "program": "dft", "energy_above_hull_meV_per_atom": 6, "magnetic_order": "none"}, "notes_on_the_results": {"notes": ["Holes, whose edge lies at Γ: 0.67 mₑ along a, 270 along c and 370 along b, with a harmonic mean of 2.00. Their density-of-states mass, with all bands and valleys, is 6.63 mₑ. At the edge's own wavevector, the next band lies 0.45 eV lower. Among the states within 0.1 eV of the edge, that vertical distance falls to about 0.36 eV."]}, "run_times": {"this_property": ["r²SCAN+rVV10 single point with band energies, 2 runs (9 atoms, 45 k-points): 7 s (bands at 35 k-points) and 25 s (bands at 42 k-points) on 4 vCPUs.", "r²SCAN+rVV10 single point with band energies, 4 runs (9 atoms, 45 k-points): from 11 s (bands at 249 k-points) to 27 s (bands at 320 k-points) on 16 vCPUs (Intel Xeon), summing to 70 s.", "BoltzTraP2, band interpolation and Boltzmann transport (9 atoms, 4 bands, 418 irreducible k-points): 13 s on 4 vCPUs (AMD EPYC).", "Together these used 22 vCPU-minutes."]}}